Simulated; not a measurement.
{"formula": "YNi4Pd", "space_group": "F-43m", "property": "magnetic ground state among collinear orders", "method": {"name": "r²SCAN", "program": "dft", "known_error": "On metals of V to Ni other than oxides and halides in our tests, it told rightly whether a magnet has a net moment or is an antiferromagnet in 82 of 96, made strong magnets' net moments 14% too large on average, and gave moments to 13 of 22 that have no magnetic order. Its competing phases and elements may have used any of our builds. Put on one zero, their energies agreed within 0.13 meV per atom in nine of ten, but about one magnetic run in fifty ended in another state."}, "notes": ["The moments are spins alone, and a site's is that within a sphere whose radius is about 0.4 of its atom's shortest bond.", "Moments that are too large can reverse the polarisation's sign, as they do in iron.", "In our tests r²SCAN made most magnetic metals' net moments too large, a few by over half. A weak moment can be several times too large, and even a large one may not be real."], "caution": "Some of these results are doubtful; see the notes after them.", "values": {"magnetic_order": "ferromagnetic", "kind_of_order_is_decided_in_this_method": true, "net_moment_μB_per_formula_unit": 1.92, "magnetisation_T": 0.28, "site_moments_μB": {"Y": -0.06, "Ni": 0.54, "Pd": 0.08}, "spin_polarisation_at_fermi_level_percent": -55, "list_of_orders": [{"order": "parallel spins", "energy_meV_per_magnetic_atom": 0}, {"order": "spins opposed in half of the Ni–Ni pairs at 2.46 Å (0.4 μB on Ni)", "energy_meV_per_magnetic_atom": 16.8}, {"order": "spins opposed in 2/3 of the Ni–Ni pairs at 2.46 Å (0.3 μB on Ni)", "energy_meV_per_magnetic_atom": 17.5}, {"order": "no moments", "energy_meV_per_magnetic_atom": 18.1}]}, "structure": {"cell": {"a": 6.88}, "sites": [["Y", "4a", 0, 0, 0], ["Ni", "16e", 0.6237, 0.6237, 0.6237], ["Pd", "4c", 0.25, 0.25, 0.25]], "relaxed_in": "r²SCAN", "starting_structure": "a calculated one from the Open Quantum Materials Database"}, "ground_state": {"method": "r²SCAN", "program": "dft", "energy_above_hull_meV_per_atom": 84}, "notes_on_the_results": {"notes": ["By their coarse meshes of k-points, the list's energies can be several meV off.", "The polarisation is averaged over about 0.1 eV, and is negative since it favours the minority spin.", "This is the lowest state found from eight collinear starts. The list's distances and energies, per Ni, are from rougher runs with fewer k-points, on the structure relaxed from parallel spins. With the two compared states relaxed and with the full k-points, the best other state lies 13.0 meV per Ni higher."]}}